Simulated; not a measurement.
{"material": "amorphous Mg₀.₇Be₀.₃O₁ on 4H-SiC", "family": "amorphous insulators on GaN and silicon carbide", "design": {"channel": "4H-SiC", "host": "Mg", "guest": "Be", "share": 0.3, "nitrogen": 0}, "what": "one cell of amorphous Mg₀.₇Be₀.₃O₁", "formula": "Be21Mg49O70", "method": "Quenched from the melt with the learned potential PET-MAD, which also gave the vibrations, and relaxed with its cell in r²SCAN (our DFT code). The gap with vibrations is from one snapshot, so its difference from the gap at rest is noisy. A gap is at Γ. It passes over one filled level for every 20 anions, and up to as many empty ones that are spread over fewer than ten atoms. The optical permittivity is from r²SCAN in VASP.", "check_against_measurements": {"summary": "Barriers for holes were compared with 18 photoemission values from three groups, mostly of simple oxides on GaN. A change of insulator within one group's values was 0.63 eV off, against 1.03 eV for predicting no change, but among the metal oxides alone it was hardly better than predicting no change. Barriers for electrons failed the same check (1.6 eV off, no better than no change), and oxynitrides, the interface's own dipole and the other properties are unchecked.", "properties": {"barrier for holes": {"bar": "missed, with an error in a change of 0.63 eV, where 0.5 was allowed and predicting no change gives 1.03", "least_change_taken_as_resolved": "0.65 eV"}}, "failed": {"barrier for electrons": "an error in a change of 1.63 eV, against a bar of 0.50 and 1.60 for predicting no change"}}, "known_limit": "Against 12 measured cases on GaN and SiC, ten of this method's conduction edges were within about 0.8 eV, as often high as low. MgO's was about 3 eV too low, and that of an oxide of Al and Ti 1.5 eV too high. So a change in the barrier for electrons between insulators was no better than predicting none.", "caveats": ["By our own rule, a cell is partly crystallised if its cations' strongest Bragg peak is over half a perfect crystal's. Glassy ones have 0.15 to 0.4 of it, and some lie between.", "The hybrid's gaps of these glasses can miss those of real films by about 2 eV either way. Silica's is 9.9 eV against a measured 8.9 (Afanas'ev and Stesmans, 2000), and MgO's barriers on GaN are 2.3 eV for holes and 0.1 for electrons, against a measured 1.2 and 2.8 (Supardan and colleagues, 2019)."], "quench_ps": 14.7, "partly_crystallised": false, "density_g_cm3": 2.763, "optical_permittivity_zz": 2.774, "gap_ev": {"r2scan": 3.872, "hse06": 4.868, "dielectric_dependent_pbe0": 6.649, "dielectric_dependent_pbe0_with_vibrations": 6.621}, "cations": {"Be": {"anions_around": 3.429, "median_bond_angstrom": 1.586}, "Mg": {"anions_around": 4.612, "median_bond_angstrom": 2.024}}, "largest_force_left_ev_angstrom": 0.047, "structure_from_learned_potential": {"lattice_angstrom": [[11.463, 0.0, 0.0], [0.0, 11.463, 0.0], [0.0, 0.0, 11.463]], "sites_fractional": [["O", 0.321, 0.0278, 0.3347], ["Mg", 0.4337, 0.0331, 0.7001], ["O", 0.9584, 0.9653, 0.8358], ["O", 0.7032, 0.7791, 0.5239], ["O", 0.2733, 0.1286, 0.7592], ["Be", 0.1946, 0.5202, 0.6517], ["Mg", 0.4665, 0.3146, 0.6066], ["Be", 0.3925, 0.9813, 0.4393], ["Mg", 0.0474, 0.2423, 0.3236], ["O", 0.3613, 0.5408, 0.1321], ["Mg", 0.7434, 0.6248, 0.1653], ["Mg", 0.3365, 0.6778, 0.4609], ["O", 0.47, 0.7243, 0.5685], ["Be", 0.8808, 0.0768, 0.839], ["Mg", 0.6157, 0.6212, 0.5734], ["O", 0.4191, 0.3544, 0.7599], ["O", 0.5338, 0.4603, 0.5329], ["O", 0.3772, 0.5354, 0.3704], ["Be", 0.4004, 0.68, 0.6709], ["O", 0.7171, 0.31, 0.6527], ["Mg", 0.5998, 0.2959, 0.223], ["Be", 0.363, 0.2475, 0.0804], ["Mg", 0.5915, 0.7258, 0.8478], ["Mg", 0.1036, 0.0551, 0.7821], ["O", 0.1687, 0.4861, 0.782], ["O", 0.3356, 0.9752, 0.5635], ["Mg", 0.9159, 0.5513, 0.9319], ["O", 0.6739, 0.4576, 0.1639], ["O", 0.7812, 0.5395, 0.5499], ["Be", 0.9701, 0.9463, 0.609], ["Mg", 0.7855, 0.2695, 0.8038], ["Mg", 0.4902, 0.3229, 0.9112], ["O", 0.1152, 0.4151, 0.3315], ["O", 0.9424, 0.2969, 0.466], ["O", 0.6192, 0.0201, 0.9579], ["Be", 0.2963, 0.0686, 0.886], ["O", 0.1376, 0.2764, 0.6386], ["O", 0.7143, 0.3541, 0.3505], ["Mg", 0.7694, 0.8874, 0.6678], ["O", 0.6989, 0.1229, 0.4496], ["O", 0.8757, 0.5089, 0.2706], ["Mg", 0.2366, 0.6519, 0.8006], ["O", 0.7141, 0.163, 0.1718], ["Mg", 0.5539, 0.8707, 0.5511], ["Mg", 0.812, 0.7744, 0.9556], ["O", 0.3083, 0.1365, 0.0137], ["Mg", 0.7601, 0.4793, 0.7105], ["Mg", 0.1638, 0.786, 0.3142], ["O", 0.5488, 0.9405, 0.1552], ["Be", 0.9939, 0.2217, 0.9004], ["Mg", 0.1713, 0.356, 0.4874], ["O", 0.338, 0.7627, 0.3066], ["O", 0.7538, 0.0904, 0.7923], ["O", 0.3854, 0.9652, 0.8532], ["O", 0.0904, 0.0097, 0.6166], ["O", 0.1779, 0.7379, 0.4865], ["Mg", 0.6854, 0.1277, 0.6299], ["O", 0.5948, 0.7062, 0.2257], ["Mg", 0.4, 0.6553, 0.994], ["O", 0.8874, 0.4317, 0.8096], ["Mg", 0.2721, 0.4483, 0.2579], ["O", 0.8682, 0.0262, 0.578], ["Be", 0.7619, 0.4396, 0.2618], ["O", 0.1024, 0.5119, 0.5562], ["Mg", 0.0137, 0.4504, 0.1892], ["Mg", 0.3931, 0.9058, 0.2346], ["Mg", 0.886, 0.1509, 0.1438], ["Mg", 0.2254, 0.126, 0.5843], ["O", 0.9753, 0.6444, 0.4296], ["O", 0.5002, 0.2658, 0.0759], ["Be", 0.2313, 0.0226, 0.0648], ["O", 0.6019, 0.9675, 0.6856], ["O", 0.7312, 0.8464, 0.0866], ["Mg", 0.6167, 0.0433, 0.2857], ["Mg", 0.4619, 0.943, 0.0003], ["Be", 0.9483, 0.6658, 0.2921], ["O", 0.9314, 0.8166, 0.6358], ["O", 0.5128, 0.158, 0.5797], ["Be", 0.594, 0.7968, 0.1209], ["Mg", 0.8556, 0.6958, 0.5329], ["O", 0.2351, 0.6872, 0.9646], ["Mg", 0.9517, 0.47, 0.4343], ["O", 0.9317, 0.1102, 0.3107], ["Mg", 0.1985, 0.8679, 0.5972], ["O", 0.9325, 0.9424, 0.1471], ["Mg", 0.1701, 0.4464, 0.9519], ["Mg", 0.0887, 0.6773, 0.055], ["Be", 0.8254, 0.869, 0.1987], ["Mg", 0.0348, 0.3715, 0.7443], ["Be", 0.3994, 0.4533, 0.0414], ["O", 0.0656, 0.6801, 0.2219], ["O", 0.1001, 0.9439, 0.3355], ["O", 0.3099, 0.9113, 0.0822], ["O", 0.6654, 0.317, 0.9139], ["Mg", 0.6843, 0.7911, 0.3472], ["O", 0.5231, 0.77, 0.0049], ["O", 0.3181, 0.3641, 0.98], ["O", 0.496, 0.4999, 0.9548], ["O", 0.1075, 0.2868, 0.911], ["O", 0.1747, 0.1671, 0.4176], ["O", 0.0453, 0.5121, 0.0358], ["Be", 0.4216, 0.4476, 0.4563], ["Mg", 0.646, 0.1814, 0.0167], ["O", 0.3458, 0.3361, 0.4773], ["Be", 0.6577, 0.9573, 0.0705], ["Mg", 0.1502, 0.2275, 0.0873], ["Mg", 0.4401, 0.6374, 0.2493], ["Be", 0.1882, 0.0415, 0.3567], ["Mg", 0.8355, 0.01, 0.4126], ["O", 0.3027, 0.5954, 0.6363], ["O", 0.6309, 0.5861, 0.7445], ["Mg", 0.3425, 0.2061, 0.3408], ["O", 0.0014, 0.2829, 0.1618], ["Mg", 0.0111, 0.8092, 0.7904], ["O", 0.9715, 0.7196, 0.9262], ["O", 0.7493, 0.9346, 0.2973], ["O", 0.4188, 0.6784, 0.8037], ["O", 0.1686, 0.0, 0.9284], ["Mg", 0.0126, 0.9923, 0.0061], ["O", 0.7195, 0.8432, 0.828], ["O", 0.2881, 0.2838, 0.1949], ["O", 0.7638, 0.6086, 0.9913], ["Mg", 0.8138, 0.2253, 0.371], ["O", 0.8358, 0.7376, 0.2604], ["Be", 0.6687, 0.9815, 0.8295], ["Be", 0.0261, 0.0011, 0.2338], ["Be", 0.5656, 0.1556, 0.4543], ["O", 0.9128, 0.1409, 0.9706], ["Mg", 0.2588, 0.855, 0.9103], ["O", 0.5144, 0.1903, 0.3356], ["Mg", 0.2571, 0.2962, 0.7925], ["Mg", 0.6625, 0.4699, 0.996], ["O", 0.957, 0.1937, 0.7683], ["O", 0.1784, 0.8046, 0.755], ["O", 0.5153, 0.94, 0.4038], ["O", 0.1182, 0.0655, 0.1396], ["Be", 0.0922, 0.6359, 0.493], ["Mg", 0.9806, 0.1783, 0.589], ["Mg", 0.4801, 0.5131, 0.7808], ["Mg", 0.6927, 0.3962, 0.5082]]}, "structure_after_r2scan": {"lattice_angstrom": [[11.476, -0.28, 0.196], [-0.28, 11.357, -0.078], [0.196, -0.078, 11.542]], "sites_fractional": [["O", 0.3234, 0.023, 0.3453], ["Mg", 0.4299, 0.0287, 0.7017], ["O", 0.9569, 0.9791, 0.8272], ["O", 0.7084, 0.7842, 0.5199], ["O", 0.2827, 0.1285, 0.763], ["Be", 0.1923, 0.5188, 0.6485], ["Mg", 0.4803, 0.3144, 0.6124], ["Be", 0.3909, 0.9779, 0.448], ["Mg", 0.0823, 0.2236, 0.2835], ["O", 0.3537, 0.5482, 0.1397], ["Mg", 0.7364, 0.624, 0.1563], ["Mg", 0.3359, 0.6787, 0.4682], ["O", 0.4719, 0.7288, 0.5714], ["Be", 0.8747, 0.0879, 0.8321], ["Mg", 0.6112, 0.6261, 0.5755], ["O", 0.4144, 0.3536, 0.7635], ["O", 0.5314, 0.4656, 0.5285], ["O", 0.3766, 0.535, 0.3763], ["Be", 0.4001, 0.6807, 0.6742], ["O", 0.6902, 0.317, 0.6472], ["Mg", 0.6138, 0.2821, 0.2242], ["Be", 0.3866, 0.2222, 0.1078], ["Mg", 0.5831, 0.7312, 0.8474], ["Mg", 0.1121, 0.0751, 0.7919], ["O", 0.1604, 0.4787, 0.7741], ["O", 0.3316, 0.9678, 0.5691], ["Mg", 0.9004, 0.5587, 0.9199], ["O", 0.6904, 0.4483, 0.1639], ["O", 0.7677, 0.5493, 0.551], ["Be", 0.9775, 0.9437, 0.6101], ["Mg", 0.7805, 0.2816, 0.7879], ["Mg", 0.4734, 0.3151, 0.9167], ["O", 0.1192, 0.4016, 0.3318], ["O", 0.9425, 0.3156, 0.5222], ["O", 0.6161, 0.0189, 0.9558], ["Be", 0.3046, 0.0699, 0.8872], ["O", 0.1442, 0.2665, 0.637], ["O", 0.7311, 0.3453, 0.3493], ["Mg", 0.7733, 0.8951, 0.6655], ["O", 0.7041, 0.1167, 0.4621], ["O", 0.8931, 0.5026, 0.2749], ["Mg", 0.2296, 0.6485, 0.8043], ["O", 0.7109, 0.1245, 0.1456], ["Mg", 0.5631, 0.8742, 0.5506], ["Mg", 0.798, 0.7807, 0.9534], ["O", 0.324, 0.1385, 0.0143], ["Mg", 0.7414, 0.4871, 0.7078], ["Mg", 0.1624, 0.7733, 0.3191], ["O", 0.546, 0.9407, 0.1615], ["Be", 0.9851, 0.2277, 0.8938], ["Mg", 0.1724, 0.3349, 0.4818], ["O", 0.3405, 0.7656, 0.3139], ["O", 0.7485, 0.0964, 0.7871], ["O", 0.3848, 0.9633, 0.8576], ["O", 0.0973, 0.0097, 0.6269], ["O", 0.1779, 0.7383, 0.4915], ["Mg", 0.6687, 0.1325, 0.6336], ["O", 0.5983, 0.7087, 0.2245], ["Mg", 0.387, 0.6625, 0.0028], ["O", 0.8788, 0.4468, 0.788], ["Mg", 0.2797, 0.4412, 0.2628], ["O", 0.8826, 0.021, 0.5709], ["Be", 0.7774, 0.4342, 0.2604], ["O", 0.0969, 0.5106, 0.559], ["Mg", 0.0259, 0.4538, 0.1793], ["Mg", 0.3858, 0.9088, 0.2321], ["Mg", 0.8891, 0.1566, 0.1481], ["Mg", 0.2368, 0.1216, 0.5858], ["O", 0.978, 0.6431, 0.4298], ["O", 0.5134, 0.2602, 0.0788], ["Be", 0.2345, 0.0244, 0.0681], ["O", 0.5981, 0.9666, 0.6898], ["O", 0.7343, 0.8642, 0.0872], ["Mg", 0.6269, 0.0358, 0.2881], ["Mg", 0.465, 0.9398, 0.0018], ["Be", 0.947, 0.6486, 0.287], ["O", 0.9334, 0.8143, 0.6391], ["O", 0.5018, 0.1509, 0.5821], ["Be", 0.5965, 0.8087, 0.1223], ["Mg", 0.8568, 0.6969, 0.5336], ["O", 0.2264, 0.6903, 0.9669], ["Mg", 0.9736, 0.4636, 0.4277], ["O", 0.9259, 0.1447, 0.3179], ["Mg", 0.1955, 0.8641, 0.6081], ["O", 0.9455, 0.9467, 0.1458], ["Mg", 0.1365, 0.4312, 0.9368], ["Mg", 0.0758, 0.6777, 0.0505], ["Be", 0.8305, 0.8719, 0.1929], ["Mg", 0.0083, 0.3861, 0.6839], ["Be", 0.3739, 0.4599, 0.0427], ["O", 0.0702, 0.663, 0.2184], ["O", 0.0998, 0.9342, 0.329], ["O", 0.3067, 0.913, 0.085], ["O", 0.658, 0.323, 0.9024], ["Mg", 0.7021, 0.7792, 0.3449], ["O", 0.5225, 0.7704, 0.009], ["O", 0.2843, 0.3759, 0.9902], ["O", 0.4825, 0.4939, 0.9618], ["O", 0.1136, 0.2562, 0.8979], ["O", 0.1723, 0.1598, 0.4186], ["O", 0.0214, 0.513, 0.0203], ["Be", 0.4192, 0.4468, 0.4604], ["Mg", 0.6541, 0.1827, 0.9975], ["O", 0.3479, 0.3286, 0.481], ["Be", 0.6658, 0.9885, 0.0812], ["Mg", 0.1781, 0.2352, 0.0602], ["Mg", 0.4394, 0.6422, 0.2537], ["Be", 0.1895, 0.0349, 0.3589], ["Mg", 0.8452, 0.0167, 0.4082], ["O", 0.2999, 0.598, 0.6343], ["O", 0.6181, 0.5929, 0.7449], ["Mg", 0.3592, 0.2019, 0.3519], ["O", 0.0281, 0.2861, 0.1373], ["Mg", 0.0062, 0.8166, 0.7921], ["O", 0.9604, 0.7332, 0.9311], ["O", 0.759, 0.9305, 0.2993], ["O", 0.4106, 0.6775, 0.8073], ["O", 0.1658, 0.0036, 0.9382], ["Mg", 0.9988, 0.9961, 0.9931], ["O", 0.7176, 0.8471, 0.824], ["O", 0.3093, 0.2749, 0.2079], ["O", 0.7483, 0.6112, 0.985], ["Mg", 0.8283, 0.2374, 0.419], ["O", 0.8419, 0.7286, 0.2484], ["Be", 0.6637, 0.982, 0.828], ["Be", 0.0533, 0.9828, 0.2166], ["Be", 0.561, 0.1211, 0.457], ["O", 0.9031, 0.1446, 0.9688], ["Mg", 0.2504, 0.8565, 0.913], ["O", 0.5282, 0.1818, 0.338], ["Mg", 0.2461, 0.3004, 0.7757], ["Mg", 0.647, 0.4657, 0.0009], ["O", 0.9427, 0.2103, 0.7651], ["O", 0.1725, 0.8006, 0.7622], ["O", 0.5224, 0.969, 0.4239], ["O", 0.1387, 0.0784, 0.1568], ["Be", 0.0878, 0.6378, 0.5009], ["Mg", 0.9935, 0.1662, 0.5953], ["Mg", 0.471, 0.5138, 0.7926], ["Mg", 0.6856, 0.4059, 0.4993]]}, "run_times": ["r²SCAN and HSE06 on the channel's crystal in our DFT code (8 atoms): 8 s on 16 vCPUs (Intel Xeon).", "melt, quench and vibrations of the glass with PET-MAD, 6 runs (140 atoms): 1,816 to 5,240 s each on 4 vCPUs (AMD EPYC, Intel Xeon).", "r²SCAN relaxation of the glass in our DFT code, 6 runs (140 atoms): 173 to 536 s each on 16 vCPUs (AMD EPYC, Intel Xeon).", "levels of the glass in our DFT code, once with HSE06 and twice with dielectric-dependent PBE0, 6 runs (140 atoms): 288 to 560 s each on 16 vCPUs (AMD EPYC, Intel Xeon).", "melt and quench of the insulator on the channel with PET-MAD, 10 runs (308 atoms): 666 to 1,912 s each on 16 vCPUs (AMD EPYC, Intel Xeon).", "r²SCAN relaxation of the stack in our DFT code, 10 runs (404 atoms): 232 to 418 s each on 16 vCPUs (Intel Xeon)."]}